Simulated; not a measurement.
{"formula": "Zn4Si2O7(OH)2·H2O", "space_group": "Imm2", "property": "relaxed structure and ground state", "method": {"name": "r²SCAN", "program": "VASP 6.6.1", "in_general": "The crystal is relaxed with density functional theory in VASP, a plane-wave PAW code, using r²SCAN, a meta-GGA functional, with spin. DFT starts from a learned potential's guess (PET-MAD or PET-OMat) where that lies near the starting structure, and from the starting structure too where the guess goes far. A few collinear magnetic orders are tried wherever a moment survives, and the relaxation keeps the starting symmetry unless such an order lowers it. All this is at 0 K, for perfectly ordered crystals, without zero-point energy, spin–orbit coupling, a Hubbard U or long-range dispersion forces. VASP gives the energies, forces and stresses, and our own optimiser moves the atoms and the cell, with the stress corrected for the finite cutoff."}, "notes": ["Its formula, as written here, counts as 2 formula units."], "values": {"volume_Å3_per_atom": 11.5, "density_g_per_cm3": 3.48, "formation_energy_eV_per_atom": -1.88, "cohesive_energy_eV_per_atom": 4.51, "band_gap_eV": 3.83, "least_direct_gap_eV": 4.03, "magnetic_order": "none"}, "structure": {"cell": {"a": 8.421, "b": 10.734, "c": 5.088}, "sites": [["Zn", "8e", 0.2034, 0.162, 0], ["H", "4c", 0.3783, 0, 0.1743], ["H", "4c", 0.4111, 0, 0.6483], ["Si", "4d", 0, 0.1462, 0.5069], ["O", "2a", 0, 0, 0.5943], ["O", "2b", 0, 0.5, 0.027], ["O", "4c", 0.3052, 0, 0.0276], ["O", "4d", 0, 0.1646, 0.1909], ["O", "8e", 0.1601, 0.2058, 0.6339]], "relaxed_in": "r²SCAN", "starting_structure": "a measured one from the Crystallography Open Database", "before_relaxation": {"space_group": "Imm2", "cell": {"a": 8.367, "b": 10.73, "c": 5.115}, "sites": [["Zn", "8e", 0.2047, 0.1613, 0], ["H", "4c", 0.374, 0, 0.1904], ["H", "4c", 0.4256, 0, 0.6432], ["Si", "4d", 0, 0.1465, 0.5076], ["O", "2a", 0, 0, 0.5912], ["O", "2b", 0, 0.5, 0.0195], ["O", "4c", 0.305, 0, 0.041], ["O", "4d", 0, 0.1669, 0.1938], ["O", "8e", 0.1602, 0.2055, 0.6362]]}}, "measured": ["Measured at an unlisted temperature: a = 8.367 Å, b = 10.730 Å and c = 5.115 Å (Zeitschrift für Kristallographie, 1977; COD 9008269). The relaxed volume is 0.1% larger. In the measured cell, the relaxed fractional coordinates put every atom but H within 0.06 Å of its measured place, and every H within 0.13 Å. A measured place of H is often rough, above all where it was found with X-rays, which hardly see H and put it too near the atom that it is bonded to."], "notes_on_the_results": {"notes": ["Relaxed Zn₄Si₂O₇(OH)₂·H₂O (its formula unit is taken as Zn₂H₂SiO₅): space group Imm2, 20 atoms in the primitive cell, 11.50 Å³ per atom, 3.48 g/cm³", "Neighbours: Zn has 4 O (1 at 1.94, 2 at 1.95 and 1 at 1.97 Å) [ZnO₄ tetrahedron]. H1 and H2 have 1 O at 0.97 Å, and face 1 O at 2.07 to 2.13 Å (O–H···O 154 to 170°). Si has 4 O (1 at 1.62 and 3 at 1.63 Å) [SiO₄ tetrahedron, angles 106 to 113°]. O1 has 2 Si at 1.63 Å (148° apart). O2 has 2 H at 0.97 Å (101° apart). O3 has 1 H at 0.97 Å and 2 Zn at 1.94 Å (Zn–O–Zn 127°). O4 and O5 have 1 Si at 1.62 to 1.63 Å and 2 Zn at 1.95 to 1.97 Å. The shortest Zn–Si distance is 3.04 Å, Si–Si 3.14 Å and Zn–Zn 3.26 Å.", "Formation energy: −1.880 eV per atom, from hcp Zn (space group P6_3/mmc), H₂ molecules, Si (space group Fd-3m) and O₂ molecules.", "Magnetism: no moments survive from a start with parallel spins.", "Band gap (r²SCAN): 3.83 eV, indirect, from a point near k = (0, 0.86, 0.4) to Γ. The least direct gap is 4.03 eV, at Γ. Here k is in the reciprocal axes of the conventional cell."]}, "run_times": {"this_calculation": ["VASP, r²SCAN single point (20 atoms, 24 k-points, spin-polarised, light settings): 5.3 min on 4 vCPUs (AMD EPYC).", "The learned potential PET-OMat, finite-difference Hessian to precondition DFT's relaxation, 2 runs (20 atoms): 11 to 13 s each on 4 vCPUs (AMD EPYC).", "VASP, r²SCAN relaxation, 2 runs (20 atoms): 4.2 min (24 k-points, 5 steps) and 8.2 min (96 k-points, 3 steps) on 16 vCPUs (AMD EPYC).", "VASP, r²SCAN single point with band energies (20 atoms, 45 k-points, bands at 94 k-points): 3.5 min on 16 vCPUs (AMD EPYC).", "Together these used 4.6 vCPU-hours."]}}